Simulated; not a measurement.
{"material": "NiAs₂ on GaAs(001)", "family": "metallic compounds on III–V and II–VI semiconductors", "design": {"semiconductor": "GaAs", "face": "(001)", "contact": "NiAs2"}, "name": "NiAs₂ on GaAs(001)", "semiconductor": "GaAs", "semiconductor_face": "(001)", "contact": "NiAs2", "contact_structure": "relaxed from COD 9012572", "contact_space_group": "Pnnm", "spin": "none, so any magnetic order is left out", "terminating_element": null, "segregated_element": null, "method": "Periodic cells of alternating semiconductor and contact, each with two interfaces and its own orientation of the contact, which takes the strain. The learned potential PET-MAD chose each cell's endings and arrangement. Our DFT code then relaxed all but the semiconductor's middle in r²SCAN (PAW, 480 eV). A barrier joins r²SCAN's Fermi level to the bulk's HSE06 band edges through the electrostatic potential in that middle, with spin–orbit coupling in the valence edge. It and the interface energy are means of the cell's two interfaces. The interface energy is against the bulk semiconductor and the strained contact, whose strain energy is the learned potential's, at the chemical potentials given, which are in the middle of any range that is left free, and against the pure element for any added atoms. That with no reservoir has each cell at the potentials that favour it least, of those that the two crystals allow. A relaxation has settled once its forces are under 0.12 eV/Å and the next step promises under 0.03 eV, or once they are under 0.35 eV/Å and two steps have gained under 0.03 eV.", "check_against_measurements": {"summary": "This method failed its comparison with measurements on such contacts. Against 47 published barriers of cleanly laid contacts on III–V crystals, nearly all pure metals and two on an antimony-covered face, it was 0.30 eV off (root mean square), and 0.19 eV too low on average. The difference between two contacts on one crystal was 0.22 eV off, which is worse than the 0.17 eV of predicting none, though the difference between two semiconductors under one metal did beat that. These compounds, the ordered alloys and interface energies are unchecked. So these values are this method's, and aren't known to be a real contact's.", "properties": {}}, "notes": ["arsenic's chemical potential is against its layers as r²SCAN relaxed them, which lie much further apart than in grey arsenic", "every interface is clean and at 0 K; the search lets the outer 3 to 4 Å of each crystal mix, which for a reactive metal can take up most or all of the contact, as that may be only 11 Å thick", "the search is short and can miss the lowest arrangement, and the barriers have no image lowering or band bending", "the k-mesh is shifted to leave out the zone's centre, so states at a band's very edge aren't sampled; a negative barrier means that the Fermi level lies in the band, and its size is rough", "VASP supplied the band edges' small steps from the k-mesh to the true extrema, and the spin–orbit shift"], "electron_barrier_eV": 0.81, "hole_barrier_eV": 0.41, "hse06_band_gap_eV": 1.23, "interface_energy_J_per_m2": 1.09, "interface_energy_with_no_reservoir_J_per_m2": 1.17, "values_are": "means over the cells", "cells_without_a_result": 0, "barrier_standard_error_eV": 0.07, "barrier_standard_error_is": "from the 0.14 eV by which such a contact's cells usually scatter", "chemical_potentials_against_the_elements_eV": {"Ga": -0.7, "As": -0.21, "Ni": -0.42}, "cells": [{"contact_face": "(101)", "contact_strains_percent": [-1.7, -4.5], "area_angstrom2": 64.3, "formula": "As68Ga32Ni16", "electron_barrier_eV": 0.92, "hole_barrier_eV": 0.3, "interface_energy_J_per_m2": 0.82, "k_mesh": [4, 4, 1], "largest_force_eV_per_angstrom": 0.059, "relaxation_settled": true, "thickest_mixed_layer_angstrom": 0.0, "contact_atoms": 56, "contact_atoms_over_3.6_angstrom_from_the_semiconductors": 40, "structure_from_the_learned_potential": {"lattice_angstrom": [[8.019, 0.0, 0.0], [0.0, 8.019, 0.0], [0.126, 4.153, 35.883]], "species": ["As", "As", "As", "As", "Ni", "Ni", "Ni", "Ni", "As", "As", "As", "As", "As", "As", "As", "As", "Ga", "Ga", "Ga", "Ga", "As", "As", "As", "As", "Ga", "Ga", "Ga", "Ga", "As", "As", "As", "As", "Ga", "Ga", "Ga", "Ga", "As", "As", "As", "As", "Ga", "Ga", "Ga", "Ga", "As", "As", "As", "As", "Ga", "Ga", "Ga", "Ga", "As", "As", "As", "As", "Ga", "Ga", "Ga", "Ga", "As", "As", "As", "As", "Ga", "Ga", "Ga", "Ga", "As", "As", "As", "As", "Ga", "Ga", "Ga", "Ga", "As", "As", "As", "As", "As", "As", "As", "As", "Ni", "Ni", "Ni", "Ni", "As", "As", "As", "As", "As", "As", "As", "As", "Ni", "Ni", "Ni", "Ni", "As", "As", "As", "As", "As", "As", "As", "As", "Ni", "Ni", "Ni", "Ni", "As", "As", "As", "As"], "cartesian_positions_angstrom": [[2.168, 1.231, -14.24], [6.178, 5.241, -14.24], [3.119, 4.147, -14.241], [7.129, 0.137, -14.241], [4.215, 2.189, -13.594], [0.205, 6.199, -13.594], [4.143, 6.148, -13.582], [0.133, 2.138, -13.582], [2.218, 7.235, -12.971], [6.228, 3.225, -12.971], [5.114, 0.146, -12.877], [1.104, 4.156, -12.877], [4.014, 5.296, -11.314], [0.005, 1.287, -11.314], [3.942, 2.72, -11.285], [7.951, 6.73, -11.285], [1.979, 6.01, -10.002], [5.988, 2.001, -10.002], [1.945, 1.993, -9.938], [5.955, 6.003, -9.939], [5.933, 0.005, -8.526], [1.923, 4.016, -8.524], [2.098, 8.001, -8.524], [6.108, 3.992, -8.523], [0.008, 8.015, -7.172], [4.017, 4.005, -7.171], [4.013, -0.002, -7.021], [0.003, 4.008, -7.019], [4.011, 5.979, -5.674], [4.01, 2.033, -5.672], [8.02, 6.044, -5.672], [8.021, 1.969, -5.674], [6.015, 2.005, -4.253], [6.015, 6.015, -4.253], [2.005, 2.005, -4.253], [2.005, 6.015, -4.253], [6.015, 4.01, -2.835], [6.015, 0.0, -2.835], [2.005, 4.01, -2.835], [2.005, 0.0, -2.835], [0.0, 0.0, -1.418], [0.0, 4.01, -1.418], [4.01, 0.0, -1.418], [4.01, 4.01, -1.418], [0.0, 2.005, 0.0], [0.0, 6.015, 0.0], [4.01, 2.005, 0.0], [4.01, 6.015, 0.0], [2.005, 6.015, 1.418], [2.005, 2.005, 1.418], [6.015, 6.015, 1.418], [6.015, 2.005, 1.418], [2.005, 0.0, 2.835], [2.005, 4.01, 2.835], [6.015, 0.0, 2.835], [6.015, 4.01, 2.835], [4.01, 4.01, 4.253], [4.01, 0.0, 4.253], [8.019, 4.01, 4.253], [8.019, 0.0, 4.253], [4.042, 6.012, 5.673], [3.977, 2.004, 5.672], [7.986, 6.014, 5.671], [8.051, 2.003, 5.673], [6.012, 2.007, 7.019], [2.002, 6.017, 7.018], [6.014, 6.01, 7.172], [2.004, 2.0, 7.171], [2.013, 7.928, 8.525], [6.023, 3.919, 8.526], [1.989, 4.096, 8.522], [5.998, 0.086, 8.522], [-0.002, 0.058, 9.937], [4.007, 4.068, 9.937], [-0.005, 4.039, 10.0], [4.004, 0.03, 10.0], [7.288, 6.081, 11.284], [3.278, 2.072, 11.284], [4.709, 6.012, 11.31], [0.7, 2.002, 11.31], [5.853, 0.904, 12.875], [1.844, 4.914, 12.875], [6.782, 3.803, 12.972], [2.772, 7.813, 12.972], [3.858, 5.889, 13.576], [7.868, 1.879, 13.576], [7.821, 5.812, 13.593], [3.811, 1.802, 13.593], [5.861, 6.908, 14.239], [1.852, 2.898, 14.239], [4.766, 3.852, 14.239], [0.756, 7.862, 14.239], [0.323, 5.324, 15.83], [4.333, 1.314, 15.83], [3.3, 6.367, 15.824], [7.31, 2.358, 15.824], [1.298, 3.34, 16.498], [5.308, 7.349, 16.498], [1.301, 7.334, 16.493], [5.311, 3.324, 16.493], [7.336, 0.3, 17.126], [3.326, 4.31, 17.126], [2.278, 1.348, 17.124], [6.288, 5.357, 17.124], [1.833, 6.826, 18.754], [5.842, 2.816, 18.755], [4.797, 7.873, 18.76], [0.787, 3.863, 18.76], [2.816, 4.843, 19.388], [6.826, 0.833, 19.388], [2.805, 0.831, 19.383], [6.815, 4.841, 19.383], [0.819, 1.807, 20.052], [4.829, 5.817, 20.052], [3.785, 2.843, 20.058], [7.794, 6.852, 20.058]]}, "structure_relaxed_in_r2scan": {"lattice_angstrom": [[8.019, 0.0, 0.0], [0.0, 8.019, 0.0], [0.04, 4.089, 35.88]], "species": ["As", "As", "As", "As", "Ni", "Ni", "Ni", "Ni", "As", "As", "As", "As", "As", "As", "As", "As", "Ga", "Ga", "Ga", "Ga", "As", "As", "As", "As", "Ga", "Ga", "Ga", "Ga", "As", "As", "As", "As", "Ga", "Ga", "Ga", "Ga", "As", "As", "As", "As", "Ga", "Ga", "Ga", "Ga", "As", "As", "As", "As", "Ga", "Ga", "Ga", "Ga", "As", "As", "As", "As", "Ga", "Ga", "Ga", "Ga", "As", "As", "As", "As", "Ga", "Ga", "Ga", "Ga", "As", "As", "As", "As", "Ga", "Ga", "Ga", "Ga", "As", "As", "As", "As", "As", "As", "As", "As", "Ni", "Ni", "Ni", "Ni", "As", "As", "As", "As", "As", "As", "As", "As", "Ni", "Ni", "Ni", "Ni", "As", "As", "As", "As", "As", "As", "As", "As", "Ni", "Ni", "Ni", "Ni", "As", "As", "As", "As"], "cartesian_positions_angstrom": [[2.187, 1.216, -14.238], [6.197, 5.225, -14.238], [3.137, 4.124, -14.261], [7.147, 0.114, -14.261], [4.238, 2.178, -13.613], [0.229, 6.188, -13.613], [4.156, 6.132, -13.615], [0.147, 2.122, -13.615], [2.248, 7.222, -12.984], [6.258, 3.212, -12.984], [5.143, 0.139, -12.893], [1.133, 4.148, -12.893], [3.996, 5.295, -11.309], [-0.013, 1.286, -11.309], [3.917, 2.709, -11.295], [7.927, 6.718, -11.295], [1.959, 6.022, -10.001], [5.969, 2.012, -10.001], [1.929, 2.009, -9.938], [5.939, 6.019, -9.938], [5.918, 0.017, -8.514], [1.908, 4.027, -8.514], [2.088, 8.01, -8.52], [6.098, 4.0, -8.52], [-0.003, 8.019, -7.176], [4.007, 4.009, -7.175], [4.003, 0.002, -7.013], [-0.006, 4.012, -7.013], [4.009, 5.98, -5.674], [4.007, 2.04, -5.673], [8.016, 6.05, -5.673], [8.019, 1.97, -5.674], [6.015, 2.005, -4.253], [6.015, 6.015, -4.253], [2.005, 2.005, -4.253], [2.005, 6.015, -4.253], [6.015, 4.01, -2.835], [6.015, 0.0, -2.835], [2.005, 4.01, -2.835], [2.005, 0.0, -2.835], [0.0, 0.0, -1.418], [0.0, 4.01, -1.418], [4.01, 0.0, -1.418], [4.01, 4.01, -1.418], [0.0, 2.005, 0.0], [0.0, 6.015, 0.0], [4.01, 2.005, 0.0], [4.01, 6.015, 0.0], [2.005, 6.015, 1.418], [2.005, 2.005, 1.418], [6.015, 6.015, 1.418], [6.015, 2.005, 1.418], [2.005, 0.0, 2.835], [2.005, 4.01, 2.835], [6.015, 0.0, 2.835], [6.015, 4.01, 2.835], [4.01, 4.01, 4.253], [4.01, 0.0, 4.253], [8.019, 4.01, 4.253], [8.019, 0.0, 4.253], [4.042, 6.017, 5.674], [3.972, 2.01, 5.673], [7.982, 6.019, 5.673], [8.052, 2.007, 5.674], [6.01, 2.016, 7.012], [2.0, 6.026, 7.012], [6.013, 6.021, 7.175], [2.003, 2.011, 7.175], [2.01, 7.941, 8.52], [6.02, 3.932, 8.521], [1.983, 4.112, 8.512], [5.993, 0.102, 8.512], [-0.009, 0.085, 9.937], [4.0, 4.095, 9.937], [-0.011, 4.063, 10.0], [3.999, 0.053, 10.0], [7.311, 6.118, 11.293], [3.301, 2.108, 11.293], [4.724, 6.038, 11.309], [0.714, 2.028, 11.309], [5.877, 0.898, 12.888], [1.867, 4.908, 12.888], [6.814, 3.794, 12.987], [2.804, 7.804, 12.987], [3.893, 5.896, 13.614], [7.903, 1.887, 13.614], [7.848, 5.814, 13.611], [3.838, 1.805, 13.611], [5.902, 6.917, 14.259], [1.893, 2.907, 14.259], [4.799, 3.858, 14.238], [0.79, 7.868, 14.238], [0.327, 5.297, 15.814], [4.336, 1.288, 15.814], [3.3, 6.358, 15.811], [7.309, 2.348, 15.811], [1.312, 3.323, 16.509], [5.321, 7.333, 16.509], [1.298, 7.316, 16.499], [5.308, 3.306, 16.499], [7.352, 0.309, 17.134], [3.343, 4.319, 17.134], [2.292, 1.332, 17.123], [6.302, 5.341, 17.123], [1.788, 6.776, 18.747], [5.798, 2.766, 18.747], [4.775, 7.827, 18.757], [0.765, 3.818, 18.757], [2.799, 4.81, 19.382], [6.809, 0.801, 19.382], [2.782, 0.788, 19.372], [6.792, 4.798, 19.372], [0.806, 1.773, 20.066], [4.816, 5.783, 20.066], [3.756, 2.809, 20.07], [7.766, 6.819, 20.07]]}}, {"contact_face": "(100)", "contact_strains_percent": [-1.7, -4.4], "area_angstrom2": 96.5, "formula": "As95Ga49Ni25", "electron_barrier_eV": 0.61, "hole_barrier_eV": 0.62, "interface_energy_J_per_m2": 1.17, "k_mesh": [6, 2, 1], "largest_force_eV_per_angstrom": 0.111, "relaxation_settled": true, "thickest_mixed_layer_angstrom": 0.7, "contact_atoms": 72, "contact_atoms_over_3.6_angstrom_from_the_semiconductors": 43, "structure_from_the_learned_potential": {"lattice_angstrom": [[4.01, 4.01, 0.0], [-12.029, 12.029, 0.0], [6.214, -4.48, 35.327]], "species": ["As", "As", "As", "As", "As", "As", "As", "As", "As", "As", "Ni", "Ni", "Ni", "Ni", "Ni", "As", "As", "As", "As", "As", "As", "As", "As", "Ga", "Ga", "Ga", "Ga", "Ga", "Ga", "As", "As", "As", "As", "As", "As", "Ga", "Ga", "Ga", "Ga", "Ga", "Ga", "As", "As", "As", "As", "As", "As", "Ga", "Ga", "Ga", "Ga", "Ga", "Ga", "As", "As", "As", "As", "As", "As", "Ga", "Ga", "Ga", "Ga", "Ga", "Ga", "As", "As", "As", "As", "As", "As", "Ga", "Ga", "Ga", "Ga", "Ga", "Ga", "As", "As", "As", "As", "As", "As", "Ga", "Ga", "Ga", "Ga", "Ga", "Ga", "As", "As", "As", "As", "As", "As", "Ga", "Ga", "Ga", "Ga", "Ga", "Ga", "As", "As", "As", "As", "As", "As", "Ga", "Ga", "Ga", "Ga", "Ga", "Ga", "As", "As", "As", "As", "As", "As", "Ni", "Ni", "Ni", "Ni", "As", "As", "Ga", "As", "Ni", "As", "As", "As", "As", "As", "As", "Ni", "Ni", "Ni", "Ni", "Ni", "As", "As", "As", "As", "As", "As", "As", "As", "As", "As", "Ni", "Ni", "Ni", "Ni", "Ni", "As", "As", "As", "As", "As", "As", "As", "As", "As", "As", "Ni", "Ni", "Ni", "Ni", "Ni"], "cartesian_positions_angstrom": [[0.992, 2.939, -14.669], [-8.743, 12.546, -14.494], [-3.685, 7.651, -14.365], [-1.318, 5.208, -14.621], [-6.125, 10.05, -14.028], [-6.952, 6.883, -13.562], [-4.459, 4.388, -13.953], [-7.895, 15.76, -14.016], [-2.17, 2.15, -13.998], [-5.568, 13.468, -13.783], [-10.478, 13.304, -13.195], [-2.918, 5.834, -13.138], [-8.043, 10.984, -12.972], [-5.224, 8.226, -12.74], [-0.577, 3.591, -13.12], [-8.81, 14.456, -12.055], [0.568, 5.306, -12.054], [-7.041, 12.819, -11.892], [-1.192, 6.948, -12.017], [0.028, 1.988, -11.481], [-7.737, 9.419, -11.299], [-4.02, 9.798, -11.518], [-4.325, 6.486, -11.367], [2.055, 5.862, -10.092], [-9.704, 9.782, -9.944], [-2.387, 6.284, -9.878], [1.859, 2.158, -9.914], [-2.158, 9.934, -9.903], [-5.938, 10.034, -9.856], [-9.993, 11.987, -8.702], [-2.062, 4.03, -8.76], [2.018, 4.061, -8.454], [-5.962, 11.967, -8.387], [-2.027, 8.084, -8.352], [-6.004, 7.976, -8.485], [-0.079, 4.031, -7.17], [-8.059, 12.02, -7.127], [-11.945, 12.03, -7.129], [-3.936, 4.002, -7.111], [-4.06, 8.002, -7.007], [-3.958, 12.023, -7.017], [-8.025, 10.042, -5.661], [-8.02, 14.034, -5.702], [-3.996, 5.979, -5.655], [-4.011, 10.016, -5.63], [-0.0, 2.021, -5.719], [-0.005, 6.004, -5.702], [-6.015, 6.015, -4.253], [-6.015, 10.024, -4.253], [-2.005, 2.005, -4.253], [-2.005, 6.015, -4.253], [-10.024, 10.024, -4.253], [-10.024, 14.034, -4.253], [-6.015, 8.019, -2.835], [-6.015, 12.029, -2.835], [-2.005, 4.01, -2.835], [-2.005, 8.019, -2.835], [-10.024, 12.029, -2.835], [2.005, 4.01, -2.835], [-4.01, 4.01, -1.418], [-4.01, 8.019, -1.418], [0.0, 0.0, -1.418], [0.0, 4.01, -1.418], [-8.019, 8.019, -1.418], [-8.019, 12.029, -1.418], [-4.01, 6.015, 0.0], [-4.01, 10.024, 0.0], [0.0, 2.005, 0.0], [0.0, 6.015, 0.0], [-8.019, 10.024, 0.0], [-8.019, 14.034, 0.0], [-2.005, 2.005, 1.418], [-2.005, 6.015, 1.418], [-10.024, 10.024, 1.418], [2.005, 2.005, 1.418], [-6.015, 6.015, 1.418], [-6.015, 10.024, 1.418], [-2.005, 4.01, 2.835], [-2.005, 8.019, 2.835], [-10.024, 12.029, 2.835], [2.005, 4.01, 2.835], [-6.015, 8.019, 2.835], [-6.015, 12.029, 2.835], [0.0, 0.0, 4.253], [0.0, 4.01, 4.253], [-8.019, 8.019, 4.253], [-8.019, 12.029, 4.253], [-4.01, 4.01, 4.253], [-4.01, 8.019, 4.253], [0.018, 1.995, 5.652], [-0.021, 6.031, 5.66], [-8.032, 10.019, 5.693], [-8.007, 14.035, 5.673], [-4.008, 6.008, 5.683], [-4.02, 10.025, 5.687], [2.007, 6.02, 7.022], [-10.011, 14.0, 7.081], [-2.01, 9.974, 7.092], [-2.006, 6.058, 7.112], [-6.028, 10.062, 7.117], [-10.036, 10.034, 7.131], [-1.921, 4.005, 8.442], [1.966, 4.014, 8.423], [-5.967, 7.986, 8.472], [-10.011, 12.042, 8.573], [-6.089, 12.051, 8.588], [-2.024, 8.024, 8.624], [-3.875, 3.955, 9.847], [-7.966, 8.057, 9.806], [3.921, 4.086, 9.821], [0.043, 4.002, 9.924], [-4.101, 7.981, 10.057], [-8.079, 12.065, 10.165], [0.07, 5.997, 11.323], [-4.524, 10.191, 11.304], [-3.697, 5.851, 11.43], [0.093, 1.99, 11.337], [-8.058, 9.863, 11.432], [-8.245, 14.293, 11.44], [-6.425, 10.984, 12.56], [-3.812, 8.226, 12.641], [-9.99, 13.335, 12.609], [-1.739, 6.32, 12.711], [2.062, 5.734, 12.893], [-1.211, 8.628, 13.054], [-2.912, 10.413, 13.216], [-11.085, 11.459, 13.33], [2.709, 3.592, 13.415], [-5.102, 12.687, 13.396], [-8.288, 11.942, 13.792], [-5.672, 9.138, 13.86], [-1.06, 4.557, 14.126], [0.818, 2.692, 14.141], [-3.284, 6.792, 14.321], [-9.733, 10.399, 14.91], [-7.311, 7.908, 14.907], [-2.417, 3.042, 15.173], [-4.696, 5.31, 15.245], [-0.284, 0.978, 15.23], [-4.747, 10.358, 15.815], [-7.284, 12.943, 15.827], [2.319, 3.382, 16.029], [0.037, 5.613, 16.053], [-2.227, 7.929, 16.179], [-5.594, 7.172, 16.371], [-8.002, 9.666, 16.294], [-10.475, 12.141, 16.407], [-0.859, 2.506, 16.793], [-3.059, 4.652, 16.7], [-4.108, 8.683, 17.39], [-6.525, 11.155, 17.237], [-8.967, 13.611, 17.399], [0.647, 4.0, 17.694], [-1.598, 6.185, 17.677], [-2.656, 10.223, 18.351], [-5.034, 12.637, 18.218], [-7.432, 15.076, 18.397], [2.151, 5.433, 18.747], [-0.144, 7.701, 18.678], [-5.869, 9.433, 18.735], [-8.231, 11.81, 18.747], [1.407, 2.204, 19.028], [-0.979, 4.59, 19.321], [-3.478, 6.966, 18.899], [-7.364, 7.982, 19.775], [-9.676, 10.298, 19.763], [-0.047, 0.699, 20.063], [-2.492, 3.105, 20.285], [-5.001, 5.53, 19.874]]}, "structure_relaxed_in_r2scan": {"lattice_angstrom": [[4.01, 4.01, 0.0], [-12.029, 12.029, 0.0], [6.204, -4.483, 35.289]], "species": ["As", "As", "As", "As", "As", "As", "As", "As", "As", "As", "Ni", "Ni", "Ni", "Ni", "Ni", "As", "As", "As", "As", "As", "As", "As", "As", "Ga", "Ga", "Ga", "Ga", "Ga", "Ga", "As", "As", "As", "As", "As", "As", "Ga", "Ga", "Ga", "Ga", "Ga", "Ga", "As", "As", "As", "As", "As", "As", "Ga", "Ga", "Ga", "Ga", "Ga", "Ga", "As", "As", "As", "As", "As", "As", "Ga", "Ga", "Ga", "Ga", "Ga", "Ga", "As", "As", "As", "As", "As", "As", "Ga", "Ga", "Ga", "Ga", "Ga", "Ga", "As", "As", "As", "As", "As", "As", "Ga", "Ga", "Ga", "Ga", "Ga", "Ga", "As", "As", "As", "As", "As", "As", "Ga", "Ga", "Ga", "Ga", "Ga", "Ga", "As", "As", "As", "As", "As", "As", "Ga", "Ga", "Ga", "Ga", "Ga", "Ga", "As", "As", "As", "As", "As", "As", "Ni", "Ni", "Ni", "Ni", "As", "As", "Ga", "As", "Ni", "As", "As", "As", "As", "As", "As", "Ni", "Ni", "Ni", "Ni", "Ni", "As", "As", "As", "As", "As", "As", "As", "As", "As", "As", "Ni", "Ni", "Ni", "Ni", "Ni", "As", "As", "As", "As", "As", "As", "As", "As", "As", "As", "Ni", "Ni", "Ni", "Ni", "Ni"], "cartesian_positions_angstrom": [[1.003, 2.95, -14.603], [-8.715, 12.538, -14.504], [-3.681, 7.643, -14.331], [-1.33, 5.228, -14.615], [-6.156, 10.09, -14.043], [-6.957, 6.897, -13.559], [-4.469, 4.404, -13.922], [-7.877, 15.758, -14.002], [-2.162, 2.169, -13.977], [-5.551, 13.479, -13.786], [-10.446, 13.27, -13.174], [-2.914, 5.829, -13.111], [-8.057, 11.005, -12.96], [-5.257, 8.255, -12.748], [-0.601, 3.632, -13.1], [-8.794, 14.449, -12.077], [0.578, 5.314, -12.05], [-7.026, 12.814, -11.896], [-1.196, 6.955, -12.015], [0.025, 2.0, -11.463], [-7.779, 9.436, -11.26], [-4.009, 9.761, -11.52], [-4.314, 6.481, -11.316], [2.053, 5.849, -10.08], [-9.734, 9.783, -9.927], [-2.417, 6.269, -9.835], [1.846, 2.161, -9.906], [-2.159, 9.893, -9.906], [-5.934, 10.034, -9.884], [-10.008, 11.994, -8.696], [-2.054, 4.02, -8.75], [2.024, 4.061, -8.432], [-5.97, 11.96, -8.377], [-2.019, 8.075, -8.32], [-6.007, 7.966, -8.498], [-0.081, 4.025, -7.165], [-8.065, 12.012, -7.128], [-11.945, 12.038, -7.118], [-3.928, 4.003, -7.102], [-4.07, 7.995, -7.011], [-3.956, 12.027, -7.026], [-8.025, 10.04, -5.656], [-8.02, 14.031, -5.7], [-3.993, 5.98, -5.646], [-4.013, 10.017, -5.633], [0.001, 2.024, -5.705], [-0.004, 6.003, -5.694], [-6.015, 6.015, -4.253], [-6.015, 10.024, -4.253], [-2.005, 2.005, -4.253], [-2.005, 6.015, -4.253], [-10.024, 10.024, -4.253], [-10.024, 14.034, -4.253], [-6.015, 8.019, -2.835], [-6.015, 12.029, -2.835], [-2.005, 4.01, -2.835], [-2.005, 8.019, -2.835], [-10.024, 12.029, -2.835], [2.005, 4.01, -2.835], [-4.01, 4.01, -1.418], [-4.01, 8.019, -1.418], [0.0, 0.0, -1.418], [0.0, 4.01, -1.418], [-8.019, 8.019, -1.418], [-8.019, 12.029, -1.418], [-4.01, 6.015, 0.0], [-4.01, 10.024, 0.0], [0.0, 2.005, 0.0], [0.0, 6.015, 0.0], [-8.019, 10.024, 0.0], [-8.019, 14.034, 0.0], [-2.005, 2.005, 1.418], [-2.005, 6.015, 1.418], [-10.024, 10.024, 1.418], [2.005, 2.005, 1.418], [-6.015, 6.015, 1.418], [-6.015, 10.024, 1.418], [-2.005, 4.01, 2.835], [-2.005, 8.019, 2.835], [-10.024, 12.029, 2.835], [2.005, 4.01, 2.835], [-6.015, 8.019, 2.835], [-6.015, 12.029, 2.835], [0.0, 0.0, 4.253], [0.0, 4.01, 4.253], [-8.019, 8.019, 4.253], [-8.019, 12.029, 4.253], [-4.01, 4.01, 4.253], [-4.01, 8.019, 4.253], [0.018, 1.996, 5.65], [-0.021, 6.033, 5.659], [-8.027, 10.022, 5.688], [-8.007, 14.04, 5.668], [-4.009, 6.007, 5.678], [-4.011, 10.026, 5.676], [2.006, 6.02, 7.023], [-10.009, 14.015, 7.076], [-2.006, 9.975, 7.096], [-2.01, 6.055, 7.114], [-6.014, 10.058, 7.103], [-10.033, 10.048, 7.124], [-1.925, 4.003, 8.434], [1.968, 4.023, 8.418], [-5.957, 7.994, 8.46], [-10.008, 12.058, 8.56], [-6.073, 12.054, 8.55], [-2.034, 8.026, 8.62], [-3.887, 3.976, 9.838], [-7.958, 8.065, 9.792], [3.928, 4.078, 9.832], [0.036, 4.0, 9.925], [-4.101, 7.998, 10.072], [-8.052, 12.06, 10.13], [0.08, 6.007, 11.303], [-4.507, 10.222, 11.299], [-3.653, 5.854, 11.438], [0.093, 1.996, 11.344], [-8.031, 9.88, 11.413], [-8.198, 14.247, 11.384], [-6.402, 10.998, 12.556], [-3.89, 8.237, 12.633], [-9.961, 13.318, 12.546], [-1.7, 6.279, 12.73], [2.058, 5.686, 12.937], [-1.145, 8.58, 13.042], [-2.879, 10.344, 13.262], [-11.046, 11.434, 13.245], [2.762, 3.545, 13.498], [-5.098, 12.712, 13.397], [-8.276, 11.941, 13.826], [-5.718, 9.147, 13.864], [-1.023, 4.506, 14.138], [0.827, 2.65, 14.126], [-3.288, 6.798, 14.293], [-9.732, 10.407, 14.911], [-7.34, 7.902, 14.914], [-2.428, 3.004, 15.167], [-4.742, 5.344, 15.229], [-0.319, 0.978, 15.237], [-4.782, 10.362, 15.799], [-7.278, 12.944, 15.829], [2.317, 3.354, 16.032], [0.015, 5.572, 16.076], [-2.277, 7.963, 16.146], [-5.612, 7.185, 16.372], [-8.019, 9.655, 16.308], [-10.49, 12.149, 16.394], [-0.875, 2.495, 16.81], [-3.093, 4.657, 16.673], [-4.14, 8.715, 17.384], [-6.534, 11.145, 17.252], [-8.959, 13.602, 17.411], [0.668, 3.958, 17.688], [-1.658, 6.231, 17.639], [-2.668, 10.232, 18.343], [-5.033, 12.628, 18.251], [-7.448, 15.093, 18.395], [2.144, 5.415, 18.73], [-0.165, 7.705, 18.652], [-5.873, 9.449, 18.773], [-8.246, 11.798, 18.743], [1.412, 2.196, 19.036], [-0.98, 4.61, 19.271], [-3.511, 6.985, 18.875], [-7.356, 7.972, 19.781], [-9.696, 10.308, 19.768], [-0.062, 0.699, 20.056], [-2.496, 3.107, 20.239], [-5.005, 5.535, 19.855]]}}, {"contact_face": "(100)", "contact_strains_percent": [6.2, -1.7], "area_angstrom2": 64.3, "formula": "As72Ga34Ni21", "electron_barrier_eV": 0.84, "hole_barrier_eV": 0.38, "interface_energy_J_per_m2": 1.2, "rough_electron_barriers_at_the_semiconductors_upper_and_lower_faces_from_the_field_in_its_middle_eV": [0.77, 0.92], "k_mesh": [6, 2, 1], "largest_force_eV_per_angstrom": 0.093, "relaxation_settled": true, "thickest_mixed_layer_angstrom": 0.0, "contact_atoms": 61, "contact_atoms_over_3.6_angstrom_from_the_semiconductors": 45, "structure_from_the_learned_potential": {"lattice_angstrom": [[4.01, 4.01, 0.0], [-8.019, 8.019, 0.0], [-5.363, 1.787, 39.779]], "species": ["As", "As", "As", "Ni", "Ni", "Ni", "As", "As", "As", "As", "As", "As", "Ni", "Ni", "Ni", "Ga", "Ga", "As", "As", "As", "As", "Ga", "Ga", "Ga", "Ga", "As", "As", "As", "As", "Ga", "Ga", "Ga", "Ga", "As", "As", "As", "As", "Ga", "Ga", "Ga", "Ga", "As", "As", "As", "As", "Ga", "Ga", "Ga", "Ga", "As", "As", "As", "As", "Ga", "Ga", "Ga", "Ga", "As", "As", "As", "As", "Ga", "Ga", "Ga", "Ga", "As", "As", "As", "As", "Ga", "Ga", "Ga", "Ga", "As", "As", "As", "As", "Ga", "Ga", "Ga", "Ga", "As", "As", "As", "As", "Ni", "Ni", "As", "As", "As", "As", "As", "As", "Ni", "Ni", "Ni", "Ni", "As", "As", "As", "As", "As", "As", "Ni", "Ni", "Ni", "As", "As", "As", "As", "As", "As", "Ni", "Ni", "Ni", "As", "As", "As", "As", "As", "As", "Ni", "Ni", "Ni", "As", "As", "As"], "cartesian_positions_angstrom": [[-6.351, 9.591, -13.695], [-3.745, 6.824, -13.694], [-1.048, 4.282, -13.597], [-7.89, 8.083, -12.722], [-5.263, 5.306, -12.746], [-2.564, 2.754, -12.676], [-5.29, 10.57, -11.667], [-2.774, 7.817, -11.654], [-0.112, 5.338, -11.523], [-0.534, 2.039, -11.506], [-6.053, 7.191, -11.534], [-3.422, 4.598, -11.464], [0.968, 3.494, -10.582], [-4.632, 8.697, -10.519], [-2.077, 6.027, -10.28], [-2.697, 9.908, -9.492], [-1.819, 2.036, -9.476], [-2.017, 4.281, -8.582], [-1.976, 7.755, -8.571], [-5.925, 8.086, -8.555], [1.956, 3.891, -8.482], [-7.977, 8.046, -7.138], [-4.005, 4.026, -7.126], [-3.973, 7.907, -7.078], [-0.029, 4.081, -7.067], [-0.015, 2.029, -5.686], [0.006, 6.057, -5.654], [-4.018, 5.966, -5.634], [-3.989, 10.001, -5.714], [-6.015, 6.015, -4.253], [2.005, 2.005, -4.253], [2.005, 6.015, -4.253], [-2.005, 6.015, -4.253], [-6.015, 8.019, -2.835], [2.005, 4.01, -2.835], [-2.005, 4.01, -2.835], [-2.005, 8.019, -2.835], [-4.01, 4.01, -1.418], [-4.01, 8.019, -1.418], [4.01, 4.01, -1.418], [0.0, 4.01, -1.418], [-4.01, 6.015, 0.0], [-4.01, 10.024, 0.0], [0.0, 2.005, 0.0], [0.0, 6.015, 0.0], [2.005, 6.015, 1.418], [-2.005, 6.015, 1.418], [-6.015, 6.015, 1.418], [2.005, 2.005, 1.418], [-2.005, 4.01, 2.835], [-2.005, 8.019, 2.835], [-6.015, 8.019, 2.835], [2.005, 4.01, 2.835], [4.01, 4.01, 4.253], [0.0, 4.01, 4.253], [0.0, 8.019, 4.253], [-4.01, 8.019, 4.253], [-0.004, 2.006, 5.677], [0.002, 6.011, 5.667], [-4.013, 6.014, 5.678], [-4.01, 10.026, 5.668], [-1.998, 5.998, 7.086], [2.01, 2.028, 7.088], [-2.015, 10.031, 7.097], [1.995, 6.015, 7.098], [-1.986, 8.0, 8.492], [-6.038, 8.048, 8.498], [-1.997, 3.998, 8.526], [1.982, 4.022, 8.533], [-4.008, 7.99, 9.867], [-4.004, 3.992, 9.94], [-0.018, 0.098, 9.942], [-0.014, 3.971, 9.986], [-3.969, 10.043, 11.19], [-4.0, 6.004, 11.328], [0.012, 5.988, 11.389], [-0.056, 2.033, 11.521], [-5.869, 10.075, 12.658], [-1.989, 6.028, 12.762], [-2.049, 10.033, 12.673], [1.853, 6.046, 13.022], [-5.92, 8.058, 14.045], [-2.596, 4.229, 14.333], [2.386, 3.895, 14.253], [-2.074, 8.048, 14.132], [-4.576, 5.181, 15.451], [0.407, 0.216, 15.523], [-4.013, 7.495, 15.555], [0.858, 2.608, 15.841], [-1.148, 3.983, 16.313], [2.899, 4.601, 17.106], [-2.566, 10.234, 16.656], [-0.249, 7.63, 17.017], [1.62, 6.48, 17.642], [-3.909, 8.611, 17.71], [1.528, 3.106, 18.034], [-1.101, 5.769, 17.944], [-5.438, 7.108, 18.689], [-0.018, 1.712, 18.969], [-2.706, 4.442, 18.938], [-2.11, 7.733, 19.009], [-4.662, 10.282, 19.154], [0.665, 4.936, 19.234], [-4.634, 5.221, 20.119], [-7.229, 7.807, 20.183], [-1.904, 2.496, 20.249], [-3.09, 6.692, 21.111], [-5.727, 9.311, 21.159], [-0.43, 3.999, 21.256], [-2.409, 9.991, 21.476], [2.95, 4.619, 21.498], [0.202, 7.362, 21.458], [-3.898, 8.495, 22.472], [1.446, 3.141, 22.491], [-1.273, 5.865, 22.479], [-5.401, 6.998, 23.452], [-0.059, 1.656, 23.462], [-2.773, 4.36, 23.444], [-2.082, 7.696, 23.832], [-4.721, 10.331, 23.796], [0.596, 5.016, 23.784], [-4.59, 5.19, 24.798], [-7.248, 7.82, 24.764], [-1.918, 2.492, 24.748], [-3.116, 6.687, 25.802], [-5.749, 9.295, 25.755], [-0.432, 3.987, 25.749]]}, "structure_relaxed_in_r2scan": {"lattice_angstrom": [[4.01, 4.01, 0.0], [-8.019, 8.019, 0.0], [-5.368, 1.817, 39.727]], "species": ["As", "As", "As", "Ni", "Ni", "Ni", "As", "As", "As", "As", "As", "As", "Ni", "Ni", "Ni", "Ga", "Ga", "As", "As", "As", "As", "Ga", "Ga", "Ga", "Ga", "As", "As", "As", "As", "Ga", "Ga", "Ga", "Ga", "As", "As", "As", "As", "Ga", "Ga", "Ga", "Ga", "As", "As", "As", "As", "Ga", "Ga", "Ga", "Ga", "As", "As", "As", "As", "Ga", "Ga", "Ga", "Ga", "As", "As", "As", "As", "Ga", "Ga", "Ga", "Ga", "As", "As", "As", "As", "Ga", "Ga", "Ga", "Ga", "As", "As", "As", "As", "Ga", "Ga", "Ga", "Ga", "As", "As", "As", "As", "Ni", "Ni", "As", "As", "As", "As", "As", "As", "Ni", "Ni", "Ni", "Ni", "As", "As", "As", "As", "As", "As", "Ni", "Ni", "Ni", "As", "As", "As", "As", "As", "As", "Ni", "Ni", "Ni", "As", "As", "As", "As", "As", "As", "Ni", "Ni", "Ni", "As", "As", "As"], "cartesian_positions_angstrom": [[-6.354, 9.566, -13.673], [-3.733, 6.789, -13.686], [-1.041, 4.24, -13.578], [-7.906, 8.061, -12.713], [-5.255, 5.279, -12.726], [-2.573, 2.711, -12.603], [-5.287, 10.547, -11.628], [-2.785, 7.788, -11.664], [-0.16, 5.276, -11.481], [-0.514, 2.013, -11.504], [-6.058, 7.192, -11.514], [-3.436, 4.578, -11.415], [0.947, 3.45, -10.549], [-4.625, 8.678, -10.523], [-2.097, 6.02, -10.252], [-2.807, 9.892, -9.506], [-1.791, 2.102, -9.445], [-2.039, 4.306, -8.546], [-1.938, 7.784, -8.561], [-5.928, 8.047, -8.582], [1.954, 3.938, -8.497], [-7.966, 8.053, -7.144], [-4.021, 4.03, -7.104], [-3.96, 7.908, -7.105], [-0.03, 4.095, -7.073], [-0.015, 2.033, -5.696], [0.011, 6.059, -5.644], [-4.016, 5.98, -5.628], [-3.991, 10.008, -5.728], [-6.015, 6.015, -4.253], [2.005, 2.005, -4.253], [2.005, 6.015, -4.253], [-2.005, 6.015, -4.253], [-6.015, 8.019, -2.835], [2.005, 4.01, -2.835], [-2.005, 4.01, -2.835], [-2.005, 8.019, -2.835], [-4.01, 4.01, -1.418], [-4.01, 8.019, -1.418], [4.01, 4.01, -1.418], [0.0, 4.01, -1.418], [-4.01, 6.015, 0.0], [-4.01, 10.024, 0.0], [0.0, 2.005, 0.0], [0.0, 6.015, 0.0], [2.005, 6.015, 1.418], [-2.005, 6.015, 1.418], [-6.015, 6.015, 1.418], [2.005, 2.005, 1.418], [-2.005, 4.01, 2.835], [-2.005, 8.019, 2.835], [-6.015, 8.019, 2.835], [2.005, 4.01, 2.835], [4.01, 4.01, 4.253], [0.0, 4.01, 4.253], [0.0, 8.019, 4.253], [-4.01, 8.019, 4.253], [-0.004, 2.007, 5.677], [0.0, 6.013, 5.667], [-4.013, 6.016, 5.68], [-4.009, 10.027, 5.669], [-1.999, 5.999, 7.087], [2.011, 2.027, 7.086], [-2.015, 10.031, 7.098], [1.994, 6.016, 7.094], [-1.984, 8.002, 8.495], [-6.037, 8.051, 8.499], [-2.0, 4.0, 8.524], [1.98, 4.024, 8.528], [-4.008, 7.99, 9.864], [-4.002, 3.992, 9.942], [-0.021, 0.1, 9.935], [-0.015, 3.98, 9.979], [-3.981, 10.046, 11.178], [-4.007, 6.01, 11.324], [0.004, 5.99, 11.386], [-0.069, 2.044, 11.507], [-5.887, 10.083, 12.647], [-2.003, 6.025, 12.77], [-2.06, 10.021, 12.666], [1.855, 6.031, 13.022], [-5.907, 8.049, 14.017], [-2.611, 4.203, 14.326], [2.42, 3.9, 14.251], [-2.082, 8.048, 14.136], [-4.569, 5.158, 15.465], [0.438, 0.18, 15.524], [-4.021, 7.485, 15.546], [0.873, 2.608, 15.801], [-1.128, 3.989, 16.291], [2.939, 4.556, 17.105], [-2.526, 10.2, 16.657], [-0.141, 7.631, 17.04], [1.734, 6.463, 17.664], [-3.902, 8.596, 17.71], [1.482, 3.144, 18.025], [-1.092, 5.801, 17.949], [-5.439, 7.097, 18.674], [-0.04, 1.744, 18.949], [-2.652, 4.456, 18.942], [-2.135, 7.708, 19.019], [-4.682, 10.283, 19.138], [0.657, 4.93, 19.278], [-4.646, 5.199, 20.105], [-7.248, 7.815, 20.167], [-1.907, 2.498, 20.265], [-3.115, 6.683, 21.112], [-5.75, 9.326, 21.145], [-0.436, 3.99, 21.27], [-2.428, 9.994, 21.457], [2.938, 4.614, 21.499], [0.175, 7.355, 21.467], [-3.914, 8.498, 22.45], [1.439, 3.146, 22.489], [-1.288, 5.857, 22.487], [-5.408, 6.997, 23.442], [-0.054, 1.646, 23.464], [-2.798, 4.356, 23.454], [-2.106, 7.693, 23.82], [-4.725, 10.315, 23.77], [0.59, 5.022, 23.765], [-4.608, 5.188, 24.785], [-7.243, 7.809, 24.743], [-1.917, 2.491, 24.735], [-3.139, 6.686, 25.786], [-5.745, 9.286, 25.737], [-0.429, 3.987, 25.736]]}}, {"contact_face": "(010)", "contact_strains_percent": [0.9, -5.7], "area_angstrom2": 96.5, "formula": "As108Ga48Ni31", "electron_barrier_eV": 0.87, "hole_barrier_eV": 0.36, "interface_energy_J_per_m2": 1.17, "rough_electron_barriers_at_the_semiconductors_upper_and_lower_faces_from_the_field_in_its_middle_eV": [0.95, 0.78], "k_mesh": [6, 2, 1], "largest_force_eV_per_angstrom": 0.05, "relaxation_settled": true, "thickest_mixed_layer_angstrom": 0.0, "contact_atoms": 91, "contact_atoms_over_3.6_angstrom_from_the_semiconductors": 60, "structure_from_the_learned_potential": {"lattice_angstrom": [[4.01, 4.01, 0.0], [-12.029, 12.029, 0.0], [-6.072, 3.486, 38.078]], "species": ["As", "As", "As", "As", "As", "As", "As", "As", "As", "As", "As", "As", "Ni", "Ni", "Ni", "Ni", "Ni", "Ni", "As", "As", "As", "As", "As", "As", "Ni", "As", "As", "As", "As", "As", "As", "Ga", "Ga", "Ga", "Ga", "Ga", "Ga", "As", "As", "As", "As", "As", "As", "Ga", "Ga", "Ga", "Ga", "Ga", "Ga", "As", "As", "As", "As", "As", "As", "Ga", "Ga", "Ga", "Ga", "Ga", "Ga", "As", "As", "As", "As", "As", "As", "Ga", "Ga", "Ga", "Ga", "Ga", "Ga", "As", "As", "As", "As", "As", "As", "Ga", "Ga", "Ga", "Ga", "Ga", "Ga", "As", "As", "As", "As", "As", "As", "Ga", "Ga", "Ga", "Ga", "Ga", "Ga", "As", "As", "As", "As", "As", "As", "Ga", "Ga", "Ga", "Ga", "Ga", "Ga", "As", "As", "As", "As", "As", "As", "Ga", "Ga", "Ga", "Ga", "Ga", "Ga", "As", "As", "As", "As", "As", "As", "As", "Ni", "Ni", "Ni", "Ni", "Ni", "Ni", "As", "As", "As", "As", "As", "As", "As", "As", "As", "As", "As", "Ni", "Ni", "Ni", "Ni", "Ni", "Ni", "As", "As", "As", "As", "As", "As", "As", "As", "As", "As", "As", "As", "Ni", "Ni", "Ni", "Ni", "Ni", "Ni", "As", "As", "As", "As", "As", "As", "As", "As", "As", "As", "As", "As", "Ni", "Ni", "Ni", "Ni", "Ni", "Ni"], "cartesian_positions_angstrom": [[-5.47, 9.832, -16.136], [-2.154, 9.129, -16.07], [-7.998, 15.257, -15.942], [-2.817, 4.468, -15.928], [-8.6, 10.595, -15.962], [0.586, 3.82, -15.905], [-0.877, 6.448, -14.575], [-4.232, 7.128, -14.635], [-6.491, 12.631, -14.605], [-9.995, 13.239, -14.528], [-7.452, 7.705, -14.62], [-1.472, 1.815, -14.488], [-5.704, 8.953, -14.049], [-2.302, 8.207, -13.942], [-8.002, 14.271, -13.851], [-2.997, 3.528, -13.7], [0.475, 2.841, -13.73], [-8.471, 9.643, -13.764], [-3.787, 9.758, -13.143], [-4.44, 5.25, -13.079], [2.456, 3.835, -13.038], [-0.918, 4.576, -12.995], [-6.613, 10.831, -12.99], [-10.037, 11.346, -12.978], [-7.863, 15.538, -11.629], [-8.074, 13.24, -11.528], [0.151, 1.819, -11.5], [0.083, 6.298, -11.516], [-8.137, 9.09, -11.328], [-4.047, 6.72, -11.206], [-3.984, 10.623, -10.892], [-1.906, 1.969, -10.098], [-9.928, 14.007, -10.044], [-6.152, 13.882, -10.019], [-1.969, 6.115, -10.026], [-6.186, 9.927, -9.881], [-5.857, 6.107, -9.708], [-1.957, 4.023, -8.666], [-10.033, 11.959, -8.611], [2.051, 3.996, -8.614], [-6.145, 11.968, -8.469], [-1.97, 8.034, -8.471], [-5.995, 8.071, -8.313], [0.029, 4.005, -7.178], [-12.019, 12.02, -7.147], [-3.92, 4.005, -7.137], [-8.121, 12.005, -7.06], [-4.09, 12.025, -7.06], [-3.947, 8.046, -6.998], [-8.046, 10.015, -5.649], [-8.033, 14.036, -5.683], [-3.99, 5.992, -5.67], [-4.005, 10.045, -5.63], [0.006, 2.005, -5.711], [0.016, 6.002, -5.708], [-6.015, 6.015, -4.253], [-6.015, 10.024, -4.253], [-2.005, 2.005, -4.253], [-2.005, 6.015, -4.253], [-10.024, 10.024, -4.253], [-10.024, 14.034, -4.253], [-6.015, 8.019, -2.835], [-6.015, 12.029, -2.835], [-2.005, 4.01, -2.835], [-2.005, 8.019, -2.835], [-10.024, 12.029, -2.835], [2.005, 4.01, -2.835], [-4.01, 4.01, -1.418], [-4.01, 8.019, -1.418], [0.0, 0.0, -1.418], [0.0, 4.01, -1.418], [-8.019, 8.019, -1.418], [-8.019, 12.029, -1.418], [-4.01, 6.015, 0.0], [-4.01, 10.024, 0.0], [0.0, 2.005, 0.0], [0.0, 6.015, 0.0], [-8.019, 10.024, 0.0], [-8.019, 14.034, 0.0], [-2.005, 2.005, 1.418], [-2.005, 6.015, 1.418], [-10.024, 10.024, 1.418], [2.005, 2.005, 1.418], [-6.015, 6.015, 1.418], [-6.015, 10.024, 1.418], [-2.005, 4.01, 2.835], [-2.005, 8.019, 2.835], [-10.024, 12.029, 2.835], [2.005, 4.01, 2.835], [-6.015, 8.019, 2.835], [-6.015, 12.029, 2.835], [0.0, 0.0, 4.253], [0.0, 4.01, 4.253], [-8.019, 8.019, 4.253], [-8.019, 12.029, 4.253], [-4.01, 4.01, 4.253], [-4.01, 8.019, 4.253], [0.046, 2.002, 5.668], [-0.049, 5.993, 5.601], [-8.015, 10.038, 5.726], [-7.95, 14.041, 5.678], [-4.054, 6.02, 5.642], [-4.046, 10.027, 5.725], [1.957, 5.954, 6.949], [-2.044, 5.965, 7.013], [-6.02, 6.047, 7.111], [-9.927, 14.065, 7.096], [-10.0, 10.073, 7.205], [-6.048, 10.068, 7.227], [-2.085, 3.912, 8.346], [-1.932, 7.949, 8.406], [2.059, 4.068, 8.476], [-9.996, 12.136, 8.6], [-6.089, 8.002, 8.628], [-6.029, 12.108, 8.708], [-0.046, 3.328, 9.519], [-3.922, 7.941, 9.757], [0.039, 0.849, 9.93], [0.023, 7.748, 9.894], [-8.065, 12.342, 10.189], [-8.064, 8.089, 10.275], [-3.898, 5.883, 11.028], [2.552, 2.995, 11.458], [-10.352, 10.63, 11.547], [-6.859, 9.996, 11.61], [-3.355, 9.43, 11.664], [-0.581, 4.245, 11.704], [0.048, 6.68, 12.188], [-4.843, 11.053, 12.43], [0.198, 0.287, 12.436], [-8.339, 11.612, 12.461], [1.539, 4.871, 12.466], [-2.129, 5.818, 12.531], [-5.497, 6.457, 12.585], [-6.38, 12.75, 13.137], [-9.801, 13.318, 13.177], [-0.867, 2.243, 13.203], [-6.965, 8.154, 13.252], [-3.558, 7.52, 13.276], [-2.272, 4.854, 14.622], [-4.981, 10.095, 14.629], [-1.548, 9.447, 14.677], [-8.391, 10.714, 14.614], [-7.741, 15.396, 14.602], [1.117, 4.132, 14.627], [-0.833, 3.09, 15.402], [-9.63, 14.319, 15.413], [-0.115, 7.833, 15.565], [-6.913, 9.034, 15.448], [-3.508, 8.418, 15.481], [-6.297, 13.657, 15.394], [1.248, 6.036, 16.16], [0.486, 1.242, 16.148], [-2.021, 6.706, 16.207], [-4.825, 11.955, 16.192], [-5.435, 7.319, 16.236], [-8.201, 12.577, 16.168], [-0.732, 4.049, 17.551], [2.51, 3.276, 17.54], [-4.064, 4.731, 17.673], [-6.825, 9.95, 17.6], [-3.438, 9.341, 17.631], [-10.203, 10.596, 17.544], [1.181, 5.105, 18.344], [-11.624, 12.368, 18.304], [-2.143, 5.79, 18.402], [-4.924, 11.033, 18.388], [-5.545, 6.412, 18.433], [-8.294, 11.668, 18.336], [-0.228, 6.847, 19.195], [-0.923, 2.177, 19.101], [-3.624, 7.483, 19.2], [-6.383, 12.747, 19.121], [-7.024, 8.098, 19.18], [-9.711, 13.432, 19.088], [1.114, 4.209, 20.512], [-7.711, 15.432, 20.441], [-2.234, 4.863, 20.553], [-5.028, 10.096, 20.58], [-1.63, 9.464, 20.597], [-8.395, 10.724, 20.495], [-0.779, 3.138, 21.252], [-9.623, 14.377, 21.231], [-0.121, 7.777, 21.354], [-6.955, 9.011, 21.341], [-3.563, 8.4, 21.381], [-6.312, 13.685, 21.265]]}, "structure_relaxed_in_r2scan": {"lattice_angstrom": [[4.01, 4.01, 0.0], [-12.029, 12.029, 0.0], [-6.071, 3.487, 38.025]], "species": ["As", "As", "As", "As", "As", "As", "As", "As", "As", "As", "As", "As", "Ni", "Ni", "Ni", "Ni", "Ni", "Ni", "As", "As", "As", "As", "As", "As", "Ni", "As", "As", "As", "As", "As", "As", "Ga", "Ga", "Ga", "Ga", "Ga", "Ga", "As", "As", "As", "As", "As", "As", "Ga", "Ga", "Ga", "Ga", "Ga", "Ga", "As", "As", "As", "As", "As", "As", "Ga", "Ga", "Ga", "Ga", "Ga", "Ga", "As", "As", "As", "As", "As", "As", "Ga", "Ga", "Ga", "Ga", "Ga", "Ga", "As", "As", "As", "As", "As", "As", "Ga", "Ga", "Ga", "Ga", "Ga", "Ga", "As", "As", "As", "As", "As", "As", "Ga", "Ga", "Ga", "Ga", "Ga", "Ga", "As", "As", "As", "As", "As", "As", "Ga", "Ga", "Ga", "Ga", "Ga", "Ga", "As", "As", "As", "As", "As", "As", "Ga", "Ga", "Ga", "Ga", "Ga", "Ga", "As", "As", "As", "As", "As", "As", "As", "Ni", "Ni", "Ni", "Ni", "Ni", "Ni", "As", "As", "As", "As", "As", "As", "As", "As", "As", "As", "As", "Ni", "Ni", "Ni", "Ni", "Ni", "Ni", "As", "As", "As", "As", "As", "As", "As", "As", "As", "As", "As", "As", "Ni", "Ni", "Ni", "Ni", "Ni", "Ni", "As", "As", "As", "As", "As", "As", "As", "As", "As", "As", "As", "As", "Ni", "Ni", "Ni", "Ni", "Ni", "Ni"], "cartesian_positions_angstrom": [[-5.47, 9.84, -16.117], [-2.153, 9.14, -16.041], [-8.01, 15.265, -15.924], [-2.847, 4.467, -15.886], [-8.615, 10.607, -15.932], [0.576, 3.81, -15.885], [-0.925, 6.403, -14.533], [-4.243, 7.12, -14.62], [-6.498, 12.61, -14.608], [-9.992, 13.217, -14.519], [-7.472, 7.67, -14.604], [-1.475, 1.812, -14.471], [-5.719, 8.93, -14.053], [-2.298, 8.198, -13.939], [-7.987, 14.261, -13.844], [-3.029, 3.494, -13.67], [0.488, 2.826, -13.719], [-8.461, 9.634, -13.744], [-3.794, 9.728, -13.122], [-4.446, 5.243, -13.068], [2.472, 3.827, -13.063], [-0.936, 4.532, -12.971], [-6.583, 10.808, -13.001], [-10.037, 11.341, -12.98], [-7.855, 15.539, -11.66], [-8.073, 13.223, -11.51], [0.162, 1.815, -11.489], [0.11, 6.309, -11.546], [-8.163, 9.1, -11.31], [-4.052, 6.713, -11.2], [-3.988, 10.632, -10.892], [-1.89, 1.994, -10.098], [-9.913, 14.01, -10.027], [-6.166, 13.901, -9.996], [-1.964, 6.144, -10.039], [-6.192, 9.943, -9.886], [-5.864, 6.102, -9.71], [-1.946, 4.045, -8.666], [-10.026, 11.969, -8.588], [2.049, 4.011, -8.612], [-6.144, 11.977, -8.453], [-1.975, 8.036, -8.463], [-5.991, 8.075, -8.313], [0.03, 4.011, -7.174], [-12.02, 12.025, -7.141], [-3.922, 4.015, -7.136], [-8.115, 12.015, -7.046], [-4.083, 12.028, -7.06], [-3.947, 8.043, -6.996], [-8.045, 10.017, -5.648], [-8.032, 14.047, -5.676], [-3.992, 5.995, -5.668], [-4.004, 10.047, -5.632], [0.007, 2.011, -5.712], [0.018, 6.009, -5.71], [-6.015, 6.015, -4.253], [-6.015, 10.024, -4.253], [-2.005, 2.005, -4.253], [-2.005, 6.015, -4.253], [-10.024, 10.024, -4.253], [-10.024, 14.034, -4.253], [-6.015, 8.019, -2.835], [-6.015, 12.029, -2.835], [-2.005, 4.01, -2.835], [-2.005, 8.019, -2.835], [-10.024, 12.029, -2.835], [2.005, 4.01, -2.835], [-4.01, 4.01, -1.418], [-4.01, 8.019, -1.418], [0.0, 0.0, -1.418], [0.0, 4.01, -1.418], [-8.019, 8.019, -1.418], [-8.019, 12.029, -1.418], [-4.01, 6.015, 0.0], [-4.01, 10.024, 0.0], [0.0, 2.005, 0.0], [0.0, 6.015, 0.0], [-8.019, 10.024, 0.0], [-8.019, 14.034, 0.0], [-2.005, 2.005, 1.418], [-2.005, 6.015, 1.418], [-10.024, 10.024, 1.418], [2.005, 2.005, 1.418], [-6.015, 6.015, 1.418], [-6.015, 10.024, 1.418], [-2.005, 4.01, 2.835], [-2.005, 8.019, 2.835], [-10.024, 12.029, 2.835], [2.005, 4.01, 2.835], [-6.015, 8.019, 2.835], [-6.015, 12.029, 2.835], [0.0, 0.0, 4.253], [0.0, 4.01, 4.253], [-8.019, 8.019, 4.253], [-8.019, 12.029, 4.253], [-4.01, 4.01, 4.253], [-4.01, 8.019, 4.253], [0.054, 2.009, 5.662], [-0.035, 5.997, 5.598], [-8.016, 10.038, 5.718], [-7.947, 14.043, 5.671], [-4.038, 6.022, 5.64], [-4.04, 10.023, 5.72], [1.971, 5.957, 6.948], [-2.026, 5.978, 7.003], [-6.005, 6.05, 7.096], [-9.921, 14.076, 7.092], [-9.997, 10.075, 7.195], [-6.046, 10.067, 7.204], [-2.065, 3.933, 8.334], [-1.918, 7.96, 8.407], [2.096, 4.083, 8.485], [-9.97, 12.141, 8.597], [-6.086, 8.003, 8.61], [-6.013, 12.101, 8.69], [-0.015, 3.35, 9.497], [-3.92, 7.948, 9.744], [0.078, 0.888, 9.928], [0.052, 7.79, 9.892], [-8.036, 12.34, 10.192], [-8.06, 8.072, 10.266], [-3.9, 5.918, 11.046], [2.576, 2.953, 11.497], [-10.366, 10.612, 11.549], [-6.862, 9.986, 11.642], [-3.364, 9.425, 11.674], [-0.588, 4.258, 11.69], [0.094, 6.66, 12.191], [-4.845, 11.048, 12.463], [0.181, 0.279, 12.441], [-8.356, 11.595, 12.487], [1.558, 4.832, 12.467], [-2.106, 5.841, 12.546], [-5.546, 6.454, 12.614], [-6.411, 12.759, 13.15], [-9.823, 13.303, 13.202], [-0.869, 2.257, 13.189], [-6.985, 8.163, 13.286], [-3.589, 7.511, 13.274], [-2.246, 4.851, 14.622], [-4.999, 10.079, 14.635], [-1.594, 9.437, 14.661], [-8.41, 10.695, 14.624], [-7.77, 15.37, 14.605], [1.136, 4.119, 14.626], [-0.824, 3.088, 15.404], [-9.645, 14.289, 15.43], [-0.128, 7.824, 15.536], [-6.929, 9.026, 15.465], [-3.534, 8.414, 15.488], [-6.311, 13.643, 15.401], [1.245, 6.022, 16.153], [0.474, 1.205, 16.14], [-2.052, 6.697, 16.211], [-4.846, 11.937, 16.189], [-5.468, 7.295, 16.233], [-8.211, 12.556, 16.172], [-0.739, 4.051, 17.542], [2.492, 3.266, 17.535], [-4.076, 4.732, 17.626], [-6.837, 9.944, 17.601], [-3.46, 9.347, 17.62], [-10.209, 10.585, 17.534], [1.182, 5.114, 18.336], [-11.616, 12.353, 18.291], [-2.146, 5.79, 18.386], [-4.934, 11.036, 18.391], [-5.553, 6.404, 18.424], [-8.288, 11.658, 18.331], [-0.218, 6.858, 19.164], [-0.906, 2.175, 19.077], [-3.626, 7.483, 19.182], [-6.383, 12.752, 19.11], [-7.015, 8.094, 19.172], [-9.703, 13.427, 19.08], [1.121, 4.228, 20.501], [-7.694, 15.443, 20.423], [-2.23, 4.866, 20.521], [-5.034, 10.102, 20.569], [-1.628, 9.453, 20.567], [-8.38, 10.734, 20.482], [-0.782, 3.143, 21.214], [-9.615, 14.378, 21.191], [-0.125, 7.779, 21.316], [-6.969, 9.006, 21.326], [-3.574, 8.401, 21.352], [-6.309, 13.689, 21.233]]}}], "notes_on_the_results": {"notes": ["the search could add or remove atoms at the chemical potentials given, as if from a reservoir, and the interface energy includes what that gained; had the two crystals been their only source, with pure elements left over, the same cells would give 1.17 J/m², or less if those elements reacted in turn", "the calculated gap is 0.2 to 0.4 eV narrower than the measured one"]}, "run_times": ["structure search with the learned potential PET-MAD, 6 runs (116 to 199 atoms): 561 to 949 s each on 16 vCPUs (AMD EPYC, Intel Xeon).", "r²SCAN relaxation in our DFT code, 3 runs (116 to 169 atoms): 95 to 761 s each on 16 vCPUs (AMD EPYC).", "r²SCAN single point in our DFT code (116 atoms): 946 s on 16 vCPUs (AMD EPYC).", "r²SCAN single point in our DFT code, 2 runs (169 to 187 atoms): 176 to 247 s each on 60 vCPUs (Intel Xeon).", "r²SCAN single point in our DFT code (127 atoms): 191 s on 16 vCPUs (AMD EPYC).", "r²SCAN relaxation in our DFT code (187 atoms): 206 s on 60 vCPUs (Intel Xeon)."]}